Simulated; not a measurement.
{"formula": "GdCrCl6", "space_group": "C2", "property": "magnetic ground state among collinear orders", "method": {"name": "r²SCAN+U+rVV10 (U = 1 eV on Cr)", "program": "dft", "known_error": "On oxides and halides with a U in our tests, it told rightly whether a magnet has a net moment or is an antiferromagnet in 158 of 184, missed measured ordered moments by 0.3 μB on average, and gave an order to 10 of 11 that really have none. Its competing phases and elements may have used any of our builds. Put on one zero, their energies agreed within 0.13 meV per atom in nine of ten, but about one magnetic run in fifty ended in another state."}, "notes": ["The moments are spins alone, and a site's is that within a sphere whose radius is about 0.4 of its atom's shortest bond.", "In our tests on five chlorides and bromides, the gap in r²SCAN with a U was up to 1.5 eV too narrow."], "caution": "Some of these results are doubtful; see the notes after them.", "values": {"magnetic_order": "ferrimagnetic", "kind_of_order_is_decided_in_this_method": false, "net_moment_μB_per_formula_unit": 4.0, "magnetisation_T": 0.22, "site_moments_μB": {"Gd": 6.94, "Cr": -2.74}, "list_of_orders": [{"order": "spins opposed in all of the Cr–Cr pairs at 6.19 Å, none at 6.47 Å, all at 7.22 Å and all of the Cr–Gd pairs at 3.72 Å", "energy_meV_per_magnetic_atom": -1.3}, {"order": "the ground state's order (spins opposed in none of the Cr–Cr pairs at 6.19 Å, none at 6.47 Å, none at 7.22 Å and all of the Cr–Gd pairs at 3.72 Å)", "energy_meV_per_magnetic_atom": -1.2}, {"order": "spins opposed in none of the Cr–Cr pairs at 6.19 Å, 2/3 at 6.47 Å, all at 7.22 Å and all of the Cr–Gd pairs at 3.72 Å", "energy_meV_per_magnetic_atom": -0.9}, {"order": "parallel spins", "energy_meV_per_magnetic_atom": 0}]}, "structure": {"cell": {"a": 6.455, "b": 11.175, "c": 6.194, "beta": 110.43}, "sites": [["Gd", "2a", 0, 0, 0], ["Cr", "2a", 0, 0.6679, 0], ["Cl", "4c", 0.2203, 0.6685, 0.7661], ["Cl", "4c", 0.2259, 0.8159, 0.2442], ["Cl", "4c", 0.2284, 0.519, 0.241]], "relaxed_in": "r²SCAN+U+rVV10 (U = 1 eV on Cr)", "starting_structure": "a calculated one from the Open Quantum Materials Database"}, "ground_state": {"method": "r²SCAN+U+rVV10", "program": "dft", "energy_above_hull_meV_per_atom": 52}, "notes_on_the_results": {"notes": ["By their coarse meshes of k-points, the list's energies can be several meV off.", "The magnetic order is undecided, since the lowest states are too close to rank with confidence. One of them has opposed spins and no net moment, and the values are for another. Spins are opposed in all of the Cr–Gd pairs at 3.71 Å and in all at 3.73 Å.", "No state is clearly lower than this one, of those found from 12 collinear starts. The list's distances and energies, per Gd or Cr atom, are from rougher runs with fewer k-points, on the structure relaxed from parallel spins. With the two compared states relaxed and with the full k-points, this state lies 1.4 meV per Gd or Cr atom below parallel spins. The gap depends on the order: in r²SCAN+U+rVV10 and on the same k-points, another state, with opposed spins and no net moment, has a gap that is 0.25 eV wider. The list leaves out further states, from −0.8 up."]}}